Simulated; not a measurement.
{"material": "amorphous Zr₂Al₂O₇", "defect": "interstitial N", "method": "These results are calculated by density functional theory, in the hybrid HSE06 unless a key names another functional. The film is modelled by 6 periodic cells, with no surface, which were chosen from 8 for a low energy and a wide gap. First the learned potential PET-MAD-S 1.6 quenched them from the melt at about 60 K/ps, with springs to keep hot anions from pairing. r²SCAN then aged each by keeping whichever of over 100 local disturbances lowered it, and r²SCAN+rVV10 relaxed it to zero stress. Plain r²SCAN then relaxed its atoms once more. Each site is a random hollow of a cell. The film only relaxes about the defect, and isn't melted or annealed with it, so an impurity that was there during growth may be bonded otherwise. The search can move the defect by a bond or more, and to another place at each charge. Our plane-wave PAW DFT code relaxed each charge at fixed volume and spin, first in r²SCAN (500 eV) from distorted starts and from the neighbouring charges' structures, and then in HSE06 (450 eV) from the best of those, at Γ. Spin–orbit coupling and zero-point motion are left out. Charged cells have Kumagai and Oba's correction, and vertical levels that of Gake et al., both in our own code, with the film's dielectric constants from perturbation theory in r²SCAN, at Γ in one to three of its cells.", "known_error": "In our tests, mostly on vacancies, H and main-group guests in oxides and nitrides, a site's thermodynamic level in HSE06 moved by 0.05 eV in VASP at the same structures (root mean square), by 0.2 in a cell four times as large, and by 0.2 with 60% more starts, which moved a mean of six sites by 0.1. Most hardly moved, and a few by 1 eV or more. Those starts moved HSE06's vertical levels by 0.4 eV, and formation energies in both HSE06 and r²SCAN by 0.2, apart from two sites in Si₃N₄. Where we compared them, HSE06's gaps of such cells lay from about 1.5 eV under measured ones (SiO₂ and AlN) to about 1 over (Nb₂O₅), so whether a level near an edge is in a real film's gap isn't settled.", "check_against_measurements": "In HSE06, eleven vertical levels in amorphous oxides were 0.9 eV from measured absorption, photoemission and detrapping energies (root mean square), which misses our bar of 0.6, though an absorption also has the attraction that these leave out. The error in a change was 1.2 eV, against 2.1 for predicting none. HSE06's thermodynamic levels in two silicate glasses failed against redox potentials in melts: under 80% of pairs were in order, and changes were worse than predicting none. A melt compensates each charge and these cells don't, and the errors follow the defect's charge, by about 1 eV for each unit.", "definitions": "A level is the Fermi level at which two relaxed charges are equal in energy, whatever barrier lies between them. A vertical level keeps the atoms of its first charge, and has no attraction between electron and hole. Each method's edges are its own highest filled and lowest empty levels of the same cell with nothing added. They can be tail states, and they and the film's own traps can lie on the miscoordinated atoms that a fast quench leaves. U is the level at which a charge gains an electron less that at which it loses one. It is given only at sites where every carrier is on or beside the defect, so its mean needn't be the difference of the mean levels. A carrier counts as spread if under about half of it lies in a sphere of 15 atoms' volume. So small a cell can't hold a shallow, hydrogen-like state. A state with no unpaired electron is spin-restricted. Each method has its own state of each charge, which is the lowest that it found, except that one with a spread carrier has to be 0.7 eV lower to count, and one with a carrier trapped elsewhere 0.5 eV. Charges that weren't tried can be lower, as the film itself can trap further carriers. A bond is any contact within 0.45 Å of the covalent radii's sum that no third atom bridges at over 80°. Formation energies have the Fermi level at the method's own valence edge, and exchange atoms with N₂ molecules. They leave out what the glass itself gained, where undoing the defect shows a gain. An atom's spin or share is that in its Voronoi cell.", "charges_tried": ["+1", "0", "−1", "−2", "−3"], "site": "6 of 6", "place_angstrom": [3.34, 5.84, 9.06], "the_host_cells_atoms_by_number_of_bonds_in_r2scan": {"Al": {"4": 12, "5": 7, "6": 1}, "O": {"2": 2, "3": 62, "4": 5, "5": 1}, "Zr": {"5": 2, "6": 11, "7": 6, "8": 1}}, "structure_before_relaxing_made_from_the_r2scan_host": {"lattice_angstrom": [[11.048, -0.117, -0.36], [-0.117, 11.041, 0.111], [-0.36, 0.111, 11.042]], "positions_angstrom": {"Al1": [9.02, 8.22, 4.74], "Al2": [2.65, 10.62, 2.35], "Al3": [5.67, 11.03, 6.75], "Al4": [3.94, 6.44, 6.28], "Al5": [9.62, 8.71, 8.34], "Al6": [8.91, 4.61, 0.63], "Al7": [7.13, 10.67, 3.68], "Al8": [0.46, 10.47, 6.82], "Al9": [2.37, 8.99, 0.42], "Al10": [9.7, 0.18, 9.19], "Al11": [9.42, 9.19, 0.56], "Al12": [5.94, 4.72, 7.82], "Al13": [8.61, 5.56, 3.72], "Al14": [2.95, 0.6, 6.79], "Al15": [5.96, 3.73, -0.02], "Al16": [3.17, 3.67, 6.39], "Al17": [4.29, 1.49, 4.34], "Al18": [1.43, 1.29, 10.84], "Al19": [8.94, 4.15, 6.28], "Al20": [6.25, 3.6, 3.49], "O21": [9.26, 1.82, 7.86], "O22": [4.35, 4.64, -0.03], "O23": [7.74, 8.59, 0.64], "O24": [0.22, 1.42, 3.34], "O25": [2.82, 5.28, 5.41], "O26": [0.23, 1.05, 9.61], "O27": [1.49, 5.88, 9.6], "O28": [1.78, 10.68, 0.77], "O29": [10.72, 8.59, 4.51], "O30": [8.55, 9.6, 3.78], "O31": [1.68, 7.55, 1.0], "O32": [3.62, 2.22, 7.44], "O33": [5.72, 3.59, 1.79], "O34": [7.41, 3.96, 7.15], "O35": [0.45, 3.9, 3.93], "O36": [10.13, 4.37, 7.55], "O37": [9.65, 5.37, 5.15], "O38": [1.59, 2.4, 1.07], "O39": [5.91, 9.32, 3.54], "O40": [2.02, 10.0, 6.14], "O41": [4.87, 10.57, 10.47], "O42": [3.09, 2.7, 4.82], "O43": [5.23, 8.0, 10.44], "O44": [5.68, 3.58, 9.15], "O45": [5.26, 7.21, 1.98], "O46": [4.41, 4.82, 7.06], "O47": [6.75, -0.06, 1.81], "O48": [1.39, 3.78, 6.79], "O49": [5.86, 2.08, 4.12], "O50": [8.96, 2.95, 1.48], "O51": [6.36, 1.15, 7.88], "O52": [6.65, 2.02, -0.24], "O53": [7.15, 5.06, 0.29], "O54": [8.7, 8.13, 6.46], "O55": [7.9, 3.97, 3.88], "O56": [1.0, 6.65, 3.8], "O57": [8.74, 3.92, 9.99], "O58": [5.43, 5.19, 3.74], "O59": [5.74, 6.82, 6.0], "O60": [4.36, 0.34, 5.65], "O61": [9.51, 10.76, 1.37], "O62": [3.49, 7.51, 7.73], "O63": [1.48, 9.86, 3.4], "O64": [1.16, 7.09, 6.46], "O65": [2.97, 2.02, 10.27], "O66": [9.52, 2.61, 5.52], "O67": [2.39, 8.85, 9.79], "O68": [6.97, 10.97, 5.52], "O69": [7.81, 7.06, 4.05], "O70": [10.34, 8.38, 1.8], "O71": [2.74, 4.47, 2.14], "O72": [0.64, 3.54, 9.71], "O73": [1.23, 1.02, 7.15], "O74": [7.97, 8.18, 8.98], "O75": [3.69, 7.66, 4.8], "O76": [0.21, 9.27, 8.04], "O77": [6.46, 6.23, 8.55], "O78": [0.48, 5.0, 0.7], "O79": [8.52, 1.05, 3.35], "O80": [5.72, 9.39, 7.47], "O81": [10.39, -0.08, 5.23], "O82": [10.4, 7.07, 8.55], "O83": [3.71, 9.41, 1.6], "O84": [3.69, 10.89, 8.27], "O85": [8.41, 0.96, 10.11], "O86": [9.07, 6.34, 10.84], "O87": [3.33, 1.05, 2.92], "O88": [9.8, 9.58, 10.03], "O89": [9.45, 5.4, 2.22], "O90": [9.04, 10.43, 7.76], "Zr91": [1.86, 2.72, 3.06], "Zr92": [5.63, 7.43, 3.99], "Zr93": [5.73, 9.27, 1.1], "Zr94": [1.75, 8.39, 4.85], "Zr95": [8.14, 1.14, 1.0], "Zr96": [4.26, 9.05, 9.01], "Zr97": [6.95, 7.81, 7.28], "Zr98": [9.71, 2.69, 3.41], "Zr99": [2.29, 4.18, 0.01], "Zr100": [0.23, 2.64, 8.04], "Zr101": [0.19, 6.7, 1.95], "Zr102": [4.57, 1.44, 9.24], "Zr103": [10.38, 5.26, 9.42], "Zr104": [4.54, 5.3, 1.92], "Zr105": [7.62, 2.53, 8.98], "Zr106": [0.82, 5.32, 5.46], "Zr107": [10.43, 10.3, 3.2], "Zr108": [8.82, 0.69, 6.12], "Zr109": [1.4, 7.54, 8.45], "Zr110": [7.1, 7.05, 10.41], "N111": [3.34, 5.84, 9.06]}}, "gap_in_hse06_ev": 5.43, "gap_in_r2scan_ev": 4.22, "levels": [{"charges": "+1/0", "above_valence_edge_in_hse06_ev": 2.75, "below_conduction_edge_in_hse06_ev": 2.68, "above_valence_edge_in_r2scan_ev": 1.87}, {"charges": "0/−1", "above_valence_edge_in_hse06_ev": 2.58, "below_conduction_edge_in_hse06_ev": 2.85, "above_valence_edge_in_r2scan_ev": 1.72}, {"charges": "−1/−2", "above_valence_edge_in_hse06_ev": 3.66, "below_conduction_edge_in_hse06_ev": 1.77, "above_valence_edge_in_r2scan_ev": 2.67}, {"charges": "−2/−3", "above_valence_edge_in_hse06_ev": 2.89, "below_conduction_edge_in_hse06_ev": 2.54, "above_valence_edge_in_r2scan_ev": 2.11}, {"charges": "+1/−1", "above_valence_edge_in_hse06_ev": 2.67, "below_conduction_edge_in_hse06_ev": 2.77, "above_valence_edge_in_r2scan_ev": 1.8}, {"charges": "−1/−3", "above_valence_edge_in_hse06_ev": 3.28, "below_conduction_edge_in_hse06_ev": 2.15, "above_valence_edge_in_r2scan_ev": 2.39}], "vertical_levels": [{"from_charge": "+1", "to_charge": "0", "above_valence_edge_in_hse06_ev": 4.54, "below_conduction_edge_in_hse06_ev": 0.89}, {"from_charge": "0", "to_charge": "+1", "above_valence_edge_in_hse06_ev": 0.83, "below_conduction_edge_in_hse06_ev": 4.61}, {"from_charge": "0", "to_charge": "−1", "above_valence_edge_in_hse06_ev": 4.91, "below_conduction_edge_in_hse06_ev": 0.53}, {"from_charge": "−1", "to_charge": "0", "above_valence_edge_in_hse06_ev": 0.78, "below_conduction_edge_in_hse06_ev": 4.65}, {"from_charge": "−2", "to_charge": "−1", "above_valence_edge_in_hse06_ev": 0.73, "below_conduction_edge_in_hse06_ev": 4.7}, {"from_charge": "−2", "to_charge": "−3", "above_valence_edge_in_hse06_ev": 4.21, "below_conduction_edge_in_hse06_ev": 1.23}, {"from_charge": "−3", "to_charge": "−2", "above_valence_edge_in_hse06_ev": 1.71, "below_conduction_edge_in_hse06_ev": 3.72}], "u_by_charge_in_hse06_ev": {"0": -0.17, "−1": 1.08, "−2": -0.77}, "states_in_hse06": [{"charge": "+1", "unpaired_electrons": 2, "carriers": "on or beside the defect", "lowest_of_the_charges_tried_at_fermi_levels": "below 2.67 eV", "formation_energy_in_hse06_ev": 0.83, "formation_energy_in_r2scan_ev": 1.56, "correction_included_in_hse06_ev": 0.15, "bonds_of_the_added_N": "O at 1.21, Zr at 2.24, Zr at 2.52 Å", "new_bonds_between_anions": ["O27–N111 at 1.21 Å"], "atoms_with_most_spin": [{"atom": "N111", "spin": 1.1}, {"atom": "O27", "spin": 0.66, "from_the_added_atom_angstrom": 1.2, "bonds": "N at 1.21, Zr at 2.40 Å"}], "other_minima": [{"uncorrected_energy_over_this_in_hse06_ev": 0.08, "unpaired_electrons": 2}, {"uncorrected_energy_over_this_in_hse06_ev": 0.34, "unpaired_electrons": 0}], "unpaired_electrons_tried_in_either_method": [0, 2], "starts": {"HSE06": 3, "r²SCAN": 25}, "largest_force_ev_per_angstrom": 0.006, "relaxed_positions_of_atoms_that_moved_over_0.15_angstrom": {"Al14": [3.06, 0.9, 6.96], "O22": [4.37, 4.53, 0.12], "O27": [2.64, 5.19, 9.17], "O29": [10.67, 8.52, 4.38], "O32": [3.66, 2.42, 7.6], "O38": [1.5, 2.27, 1.09], "O40": [1.89, 9.49, 6.34], "O46": [4.52, 4.87, 6.95], "O56": [0.97, 6.53, 3.7], "O64": [0.99, 7.04, 6.32], "O71": [2.74, 4.25, 2.19], "O76": [0.07, 9.51, 8.06], "O78": [0.78, 5.14, 0.47], "O82": [10.58, 7.17, 8.59], "O90": [8.84, 10.41, 7.79], "Zr94": [1.71, 8.24, 4.71], "Zr99": [2.39, 3.86, 0.1], "Zr102": [4.63, 1.45, 9.38], "Zr109": [1.39, 7.95, 8.04], "N111": [1.71, 5.95, 8.99]}}, {"charge": "0", "unpaired_electrons": 1, "carriers": "on or beside the defect", "formation_energy_in_hse06_ev": 3.58, "formation_energy_in_r2scan_ev": 3.43, "bonds_of_the_added_N": "O at 1.32, Zr at 2.14, Zr at 2.28, Zr at 2.51 Å", "new_bonds_between_anions": ["O27–N111 at 1.32 Å"], "atoms_with_most_spin": [{"atom": "N111", "spin": 0.53}, {"atom": "O27", "spin": 0.39, "from_the_added_atom_angstrom": 1.3, "bonds": "N at 1.32, Zr at 2.15 Å"}], "other_minima": [{"uncorrected_energy_over_this_in_hse06_ev": 0.11, "unpaired_electrons": 1}], "unpaired_electrons_tried_in_either_method": [1, 3], "starts": {"HSE06": 2, "r²SCAN": 28}, "largest_force_ev_per_angstrom": 0.031, "relaxed_positions_of_atoms_that_moved_over_0.15_angstrom": {"O27": [2.1, 5.51, 8.51], "O48": [1.31, 3.7, 6.68], "O62": [3.55, 7.63, 7.66], "Zr99": [2.35, 4.02, 0.07], "N111": [1.74, 5.91, 9.71]}}, {"charge": "−1", "unpaired_electrons": 0, "carriers": "on or beside the defect", "lowest_of_the_charges_tried_at_fermi_levels": "above 2.67 eV and below 3.28 eV", "formation_energy_in_hse06_ev": 6.16, "formation_energy_in_r2scan_ev": 5.15, "correction_included_in_hse06_ev": 0.03, "bonds_of_the_added_N": "O at 1.47, Al at 1.94, Zr at 2.24, Zr at 2.26 Å", "new_bonds_between_anions": ["O62–N111 at 1.47 Å"], "unpaired_electrons_tried_in_either_method": [0, 2], "starts": {"HSE06": 1, "r²SCAN": 25}, "largest_force_ev_per_angstrom": 0.012, "relaxed_positions_of_atoms_that_moved_over_0.15_angstrom": {"Al4": [4.02, 6.29, 6.14], "O40": [1.87, 10.31, 5.93], "O46": [4.52, 4.7, 6.9], "O62": [2.92, 8.53, 7.22], "O63": [1.53, 9.71, 3.41], "O64": [1.04, 7.0, 6.48], "Zr93": [5.73, 9.26, 0.95], "Zr94": [1.81, 8.41, 5.1], "N111": [3.53, 7.28, 7.73]}}, {"charge": "−2", "unpaired_electrons": 1, "carriers": "on or beside the defect", "formation_energy_in_hse06_ev": 9.82, "formation_energy_in_r2scan_ev": 7.82, "correction_included_in_hse06_ev": 0.28, "bonds_of_the_added_N": "Zr at 2.09, Zr at 2.17, Zr at 2.19 Å", "atoms_with_most_spin": [{"atom": "N111", "spin": 0.79}, {"atom": "O72", "spin": 0.11, "from_the_added_atom_angstrom": 2.3, "bonds": "Zr at 1.94, Zr at 2.08, Zr at 2.29 Å"}], "unpaired_electrons_tried_in_either_method": [1], "starts": {"HSE06": 1, "r²SCAN": 23}, "largest_force_ev_per_angstrom": 0.047, "relaxed_positions_of_atoms_that_moved_over_0.15_angstrom": {"Al2": [2.55, 10.46, 2.19], "Al9": [2.65, 8.01, 0.51], "O22": [4.38, 4.38, -0.03], "O26": [0.19, 1.21, 9.65], "O27": [0.61, 7.98, 11.75], "O28": [1.57, 10.87, 0.9], "O31": [3.08, 6.37, 0.96], "O33": [5.87, 3.58, 1.8], "O38": [1.6, 2.56, 1.02], "O42": [3.02, 2.56, 4.86], "O45": [5.52, 7.21, 1.98], "O65": [3.01, 1.74, 10.25], "O67": [2.47, 8.6, 9.84], "O70": [10.1, 8.41, 1.96], "O71": [2.96, 4.21, 2.34], "O72": [0.85, 3.73, 9.66], "O78": [0.36, 5.05, 0.8], "O83": [3.62, 9.18, 1.52], "O87": [3.29, 0.87, 2.92], "Zr99": [2.3, 4.44, 0.2], "Zr101": [0.03, 6.76, 1.95], "N111": [1.47, 5.93, 9.63]}}, {"charge": "−3", "unpaired_electrons": 0, "lowest_of_the_charges_tried_at_fermi_levels": "above 3.28 eV", "formation_energy_in_hse06_ev": 12.72, "formation_energy_in_r2scan_ev": 9.93, "correction_included_in_hse06_ev": 0.71, "bonds_of_the_added_N": "Zr at 1.95, Zr at 2.07, Zr at 2.13 Å", "unpaired_electrons_tried_in_either_method": [0], "starts": {"HSE06": 1, "r²SCAN": 11}, "largest_force_ev_per_angstrom": 0.037, "relaxed_positions_of_atoms_that_moved_over_0.15_angstrom": {"Al2": [2.53, 10.48, 2.2], "Al9": [2.65, 8.03, 0.5], "O22": [4.38, 4.39, -0.05], "O27": [0.62, 8.06, 11.86], "O28": [1.53, 10.93, 0.94], "O31": [3.1, 6.41, 0.96], "O38": [1.63, 2.6, 1.02], "O45": [5.51, 7.23, 1.99], "O65": [3.02, 1.7, 10.24], "O67": [2.48, 8.68, 9.86], "O70": [10.06, 8.38, 2.01], "O71": [2.96, 4.26, 2.35], "O72": [0.85, 3.61, 9.71], "O78": [0.35, 5.06, 0.8], "O82": [10.28, 7.09, 8.42], "O83": [3.62, 9.21, 1.51], "O87": [3.29, 0.89, 2.92], "Zr99": [2.28, 4.51, 0.13], "Zr101": [0.04, 6.76, 1.98], "N111": [1.39, 6.01, 9.64]}}]}